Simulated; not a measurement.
{"formula": "SnB4O7", "space_group": "Pmn2_1", "property": "point defect", "of": {"defect": "Cl on O's site", "site": ["O", "2a", 0, 0.768, 0.3361]}, "method": {"name": "r²SCAN supercell at one k-point, searched from several starting structures in PBEsol, relaxed in VASP, given its energies by single points in our DFT code, corrected for its size, and set against HSE06's band edges", "program": "VASP 6.6.1 for the supercells' structures, with our DFT code for their energies, our DFT code for the band edges and the permittivity, and pydefect 0.10.1 for the correction", "known_error": "Twenty donors' levels were 0.15 eV from measured ones on average, but the seven deeper than 0.1 eV were 0.4 off and the worst 1.4; formation energies were 0.5 eV off for Schottky and Frenkel pairs, nearly all in halides, and a like calculation of neutral oxygen vacancies was 0.8 eV off. All those tests but the oxygen vacancies' had VASP's energies for the supercells, and not our DFT code's. The cells weren't relaxed again in our DFT code, which would usually change the energies only slightly. A capture's relaxation and emission peak are more sensitive to that."}, "notes": ["The remaining notes are on the crystal's structure and ground state.", "The measured crystal that matches it was made under high pressure, and may be only metastable at normal pressure.", "The gap in r²SCAN is typically 20 to 30% too narrow, by our tests."], "caution": "Some of these results are doubtful; see the notes after them.", "structure": {"cell": {"a": 10.872, "b": 4.451, "c": 4.237}, "sites": [["Sn", "2a", 0, 0.1705, 0], ["B", "4b", 0.1227, 0.6721, 0.445], ["B", "4b", 0.2489, 0.8238, 0.9143], ["O", "2a", 0, 0.768, 0.3361], ["O", "4b", 0.1382, 0.7273, 0.7744], ["O", "4b", 0.143, 0.3591, 0.3645], ["O", "4b", 0.2189, 0.8713, 0.2684]], "relaxed_in": "r²SCAN", "starting_structure": "a measured one from the Crystallography Open Database"}, "values": {"host_band_gap_eV": 4.79, "stable_charges": [1, 0], "further_charges_may_be_stable": true, "transition_levels": [{"charges": "+1/0", "above_valence_band_eV": 4.17, "below_conduction_band_eV": 0.62, "kind": "electron localised at the defect"}], "formation_energy_with_fermi_level_at_valence_band_top_eV": {"+1": 1.23, "0": 5.4, "-1": 10.46}, "formation_energy_with_fermi_level_in_mid_gap_eV": 3.62, "growth_for_these_energies": {"favours_the_defect": "most", "chemical_potentials_from_elements_at_0_K_eV": {"Cl": -1.76, "O": -2.96}, "in_equilibrium_with": ["elemental Sn", "solid B₂O₃ from the Materials Project", "solid Sn₂B₅O₉Cl (structure by analogy)"]}, "unpaired_electrons": {"+1": 0, "0": 1}, "capture_of_a_carrier": {"charge_before": 0, "captures": "hole", "zero_phonon_line_eV": 4.17, "relaxation_energy_eV": 1.55, "mean_phonon_energy_meV": 57, "huang_rhys_factor": 27.1, "classical_barrier_to_nonradiative_capture_eV": 1.11, "emission_peak_if_radiative_eV": 2.62, "emission_width_at_300_K_eV": 0.78}}, "ground_state": {"method": "r²SCAN", "program": "our DFT code", "energy_above_hull_meV_per_atom": 0, "magnetic_order": "none"}, "notes_on_the_results": {"notes": ["Charges from +1 to −1 were calculated, in a supercell of 120 atoms whose images lie 9.6 Å apart. There, at one mean-value k-point, away from Γ, VASP relaxed twelve defect structures with PBEsol, and then, with r²SCAN, the best at each charge that the defect held. A relaxation stops, often at its first step in the second functional, once it is predicted to gain under 4 meV more in the first or 8 meV in the second, and that gain is counted. One that runs out of steps may have up to 50 meV left. The size correction (after Kumagai and Oba) uses a static permittivity of 13 to 27 by axis. Of three sites it is on the one that is lowest at a charge of +1, by 0.42 and 1.24 eV in PBEsol. Its other charges were started only there, and on another site its levels may differ. Of the four sites that O has, only three were calculated.", "Aligned by the mean electrostatic potential, HSE06's valence-band top lies 0.54 eV below r²SCAN's, and its conduction-band bottom 0.20 eV above r²SCAN's, whose gap is 4.05 eV with the supercell's settings. These values leave out spin–orbit coupling, which narrows the ground state's gap by 0.05 eV. Unless it is said below, a deep level stays put while those edges move, so its depth changes by that edge's shift.", "The formation energies and levels are from single points in our DFT code with r²SCAN, at the same k-point, on the structures that VASP relaxed: the perfect cell's and the defect's at charges of +1 and −1, and also as the trapped electron distorts it. The elements' energies are our DFT code's too, as the chemical potentials are. The structures, the spins, the orbitals that decide which states count and the relaxation that follows a capture are VASP's. So are r²SCAN's own gap and band edges above, and the energy by which the perfect crystal traps a carrier, which therefore compares only roughly with the energies here.", "At the level (+1/0) the electron is localised on a single Sn (one with 3 O neighbours). Its energy is taken from the orbital that it fills, in the distorted cell with that orbital empty, since r²SCAN would spread it out, and moves with the conduction-band bottom from r²SCAN to HSE06. It isn't known whether the defect can turn negative, since no starting structure put a second electron into the first one's distortion.", "At a charge of +1, it has 2 B at 1.91 Å and 1 Sn at 2.75 Å, where O had 2 B at 1.47 Å and 1 Sn at 2.29 Å, and lies 0.3 Å off the site, and one Sn atom has moved 0.7 Å away from the defect's site. At a charge of 0 the defect has the localised electron. 52% of its orbital is on one Sn, with 14% on another Sn nearby. The first Sn's 3 bonds to O, of 2.29 to 2.46 Å, lengthen by between 0.33 and 0.37 Å. The Sn moves 0.41 Å relative to those neighbours.", "At a charge of −1 it or the atoms near it can rearrange, but the best such structure that was found misses being stable by 0.26 eV where it comes nearest: it has 1 B at 1.81 Å and 1 Sn at 2.66 Å, where O had 2 B at 1.47 Å and 1 Sn at 2.29 Å (of which 1 B is now 2.70 Å away), and one B atom has moved 1.2 Å away from the defect's site.", "At a charge of 0 the defect can capture a hole from the valence-band top, which frees 4.17 eV. The atoms then move, by 5.5 amu^½ Å in mass-weighted distance, and give 1.55 eV to phonons, so the emission peaks at 2.62 eV. Of that relaxation, 0.37 eV is the correction for the cell's size, mostly for the ions' polarisation beyond it. The motion and its forces are only those within the cell. By the forces that set off that motion, the phonons' mean energy is 57 meV, and so the Huang–Rhys factor is 27. That makes the band 0.70 eV wide at half its height in the cold, and 0.78 eV at 300 K. The two states' parabolas cross 1.1 eV up, which is the classical barrier to capture without light. Any error in HSE06's gap passes into these energies. Stiff modes rule the phonons' mean energy, so the Huang–Rhys factor is a lower bound. The hole is taken from its band's edge, though by this method it first traps itself in this crystal, by 0.60 eV, which would lower the zero-phonon line by as much. In our tests in GaN, this method's emission peaks were 0.15 to 0.9 eV too low.", "At a charge of −1 the extra electrons spread widely from each of the search's usual starting structures that settled in PBEsol, whose conduction band lies too low. So three distorted starting structures were relaxed again at a k-point where that band lies 0.46 eV higher. The lowest structure that kept those electrons localised was relaxed in r²SCAN at the usual k-point, and kept them there too.", "Cl₂ and O₂ are taken as no richer than at 1000 K and 1 bar, and all else is at 0 K. The supercell's shape and volume were held, and the strain around this Cl reaches its images, so the formation energies may be too high or too low.", "Only the nearest neighbours are listed, so longer bonds may be left out. HSE06 often makes so wide a gap too narrow, by a few tenths of an eV or, in the widest, by over 2 eV, so levels may lie further from one edge or both than is given, and one just inside the true gap may be missed. The edges' error also passes into the formation energies of charged states, and of those with a shallow or localised carrier."]}, "run_times": {"this_property": ["Our DFT code, r²SCAN single point (24 atoms, 60 k-points): 15 s on 4 vCPUs (AMD EPYC).", "Our DFT code, HSE06 single point with band energies (24 atoms, 36 k-points, bands at 1 k-point): 51 s on 16 vCPUs (AMD EPYC).", "Our DFT code, r²SCAN single point with band energies (24 atoms, 147 k-points, bands at 4 k-points): 25 s on 4 vCPUs (AMD EPYC).", "Our DFT code, r²SCAN DFPT Γ-point phonons, permittivity and Born charges with their ground state (24 atoms, 60 k-points, further k-points of its own for the field's response): 56 s on 16 vCPUs (AMD EPYC).", "pydefect, finite-size charge corrections, 21 runs: 2 to 6 s each on 4 vCPUs (AMD EPYC), summing to 59 s.", "Our DFT code, r²SCAN single point, 4 runs (120 atoms, 1 k-point): from 35 s to 65 s (charged cell) on 4 vCPUs (Intel Xeon), summing to 3.2 min.", "Our DFT code, r²SCAN single point with band energies (24 atoms, 147 k-points, bands at 15 k-points): 39 s on 4 vCPUs (Intel Xeon).", "Its runs, timed or not, include those on the perfect crystal, and any on an element, but not those behind its hull of competing phases."]}}